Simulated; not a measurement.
{"formula": "HgCl", "space_group": "I4/mmm", "property": "relaxed structure and ground state", "method": {"name": "rev-vdW-DF2", "program": "VASP 6.6.1", "in_general": "The crystal is relaxed with density functional theory in VASP, a plane-wave PAW code, using rev-vdW-DF2, a nonlocal van der Waals functional, with spin. DFT starts from a learned potential's guess (PET-MAD or PET-OMat) where that lies near the starting structure, and from the starting structure too where the guess goes far. A few collinear magnetic orders are tried wherever a moment survives, and the relaxation keeps the starting symmetry unless such an order lowers it. All this is at 0 K, for perfectly ordered crystals, without zero-point energy, spin–orbit coupling or a Hubbard U. VASP gives the energies, forces and stresses, and our own optimiser moves the atoms and the cell, with the stress corrected for the finite cutoff."}, "structure": {"cell": {"a": 4.496, "c": 11.026}, "sites": [["Hg", "4e", 0, 0, 0.1171], ["Cl", "4e", 0, 0, 0.3403]], "relaxed_in": "rev-vdW-DF2", "starting_structure": "a measured one from the Crystallography Open Database", "before_relaxation": {"space_group": "I4/mmm", "cell": {"a": 4.479, "c": 10.905}, "sites": [["Hg", "4e", 0, 0, 0.119], ["Cl", "4e", 0, 0, 0.3356]]}}, "values": {"volume_Å3_per_atom": 27.85, "density_g_per_cm3": 7.04, "formation_energy_eV_per_atom": -0.641, "band_gap_eV": 2.28, "least_direct_gap_eV": 2.96, "magnetic_order": "none"}, "measured": ["Measured at an unlisted temperature: a = 4.479 Å and c = 10.905 Å (Calos et al., Zeitschrift für Kristallographie 187, 305, 1989; COD 9008395). The relaxed volume is 1.9% larger. In the measured cell, the relaxed fractional coordinates put every atom within 0.06 Å of its measured place."], "notes_on_the_results": {"notes": ["Relaxed HgCl: space group I4/mmm, 4 atoms in the primitive cell, 27.85 Å³ per atom, 7.04 g/cm³", "Neighbours: Hg has 5 Cl (1 at 2.46 and 4 at 3.21 Å) and 1 Hg at 2.58 Å. Cl has 5 Hg (1 at 2.46 and 4 at 3.21 Å).", "The strongest bonds, judged by their lengths, form separate Hg₂Cl₂ groups, and the shortest contact between those is Hg–Cl at 3.21 Å.", "Formation energy: −0.641 eV per atom, from β-Hg (space group I4/mmm; rev-vdW-DF2 puts this form 18 meV per atom lower than α-Hg) and Cl₂ molecules.", "Magnetism: no moments survive from a start with parallel spins.", "Band gap (rev-vdW-DF2): 2.28 eV, indirect, from the zone-boundary point k = (0.5, 0, 0.5) to a point near k = (0, 0, 0.7). The least direct gap is 2.96 eV, at a point near k = (0.02, 0.02, 0.78). Here k is in the reciprocal axes of the conventional cell."]}, "run_times": {"this_calculation": ["VASP, rev-vdW-DF2 single point (4 atoms, 75 k-points, spin-polarised, light settings): 29 s on 16 vCPUs (AMD EPYC).", "The learned potential PET-OMat, finite-difference Hessian to precondition DFT's relaxation, 2 runs (4 atoms): 7 to 10 s each on 4 vCPUs (Intel Xeon).", "VASP, rev-vdW-DF2 relaxation, 2 runs (4 atoms, 3 steps): 45 s (75 k-points) and 76 s (200 k-points) on 16 vCPUs.", "VASP, rev-vdW-DF2 single point with band energies (4 atoms, 75 k-points, bands at 103 k-points): 37 s on 16 vCPUs (AMD EPYC).", "Together these used 51 vCPU-minutes."]}}